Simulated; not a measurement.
{"formula": "HoNbO4", "space_group": "C2/c", "property": "Seebeck coefficient against doping and temperature", "of": {"carriers": "electrons"}, "method": {"name": "Boltzmann equation at a constant relaxation time, on r²SCAN's bands with spin–orbit coupling", "program": "VASP 6.6.1 and BoltzTraP2 26.3.1", "known_error": "In our only tests with gaps over 1 eV in r²SCAN, on three oxides and TiCoSb, whose gaps reach 2.2 eV, it fell short of all 14 measured coefficients, typically by a third."}, "notes": ["The bands are VASP's, with its own PAW files, since our DFT code can't give spin–orbit coupling with the PAW files that we made to hold 4f in the core. So their gap without the coupling can differ from the ground state's.", "BoltzTraP2 interpolated the bands from 339 k-points that symmetry leaves distinct, and misses further points near the edges by about 2 meV.", "Each mass is that of one parabolic band with as many electrons and the same conductivity or Seebeck coefficient.", "The values without an axis are for grains of all orientations side by side. In so low a symmetry the axes are the conductivity's principal ones, which are found anew at each doping and temperature.", "While one sign of carrier conducts, the coefficient depends on how the relaxation time changes with energy, and not on its length. The second set of values has scattering in proportion to the density of states, which in doped crystals missed measurements by more, nearly always falling short, and sometimes had the wrong sign.", "Doping only moves the Fermi level in the static crystal's bands, which is crude at 10²¹ per cm³. Phonon drag and polarons are left out, and whether the crystal can be so doped or so heated isn't calculated.", "The remaining notes are on the crystal's structure and ground state.", "Ho is calculated as trivalent, with its 4f electrons held in the core, so their moment and levels are left out. Its PAW file is pslibrary's, regenerated with an added f projector that was set by agreement with VASP.", "The gap in r²SCAN is usually too narrow, but the 4f levels that are left out, above all Pr's and Tb's, can really lie inside a wide gap, and make the real one narrower still."], "caution": "Some of these results are doubtful; see the notes after them.", "values": {"net_doping_per_cm3": [1e+18, 1e+19, 1e+20, 1e+21], "seebeck_coefficient_microvolt_per_K": {"300 K": [-662, -464, -272, -119], "600 K": [-765, -567, -370, -185], "900 K": [-812, -614, -416, -222]}, "seebeck_coefficient_with_scattering_by_density_of_states_microvolt_per_K": {"300 K": [-586, -389, -198, -59], "600 K": [-690, -492, -296, -119], "900 K": [-749, -550, -353, -164]}, "seebeck_coefficient_by_axis_microvolt_per_K": {"best conducting": {"300 K": [-656, -459, -266, -121], "600 K": [-766, -568, -372, -188], "900 K": [-814, -615, -418, -223]}, "second": {"300 K": [-671, -473, -281, -122], "600 K": [-770, -572, -375, -187], "900 K": [-813, -615, -417, -222]}, "third": {"300 K": [-659, -461, -268, -100], "600 K": [-746, -548, -351, -162], "900 K": [-802, -604, -406, -215]}}, "conductivity_over_relaxation_time_1e18_per_ohm_m_s": {"300 K": [0.015, 0.15, 1.4, 12], "600 K": [0.012, 0.12, 1.1, 10], "900 K": [0.009, 0.09, 0.9, 8.3]}, "conductivity_over_relaxation_time_by_axis_1e18_per_ohm_m_s": {"best conducting": {"300 K": [0.024, 0.24, 2.3, 19], "600 K": [0.019, 0.19, 1.8, 17], "900 K": [0.015, 0.15, 1.4, 13]}, "second": {"300 K": [0.015, 0.15, 1.5, 13], "600 K": [0.012, 0.12, 1.2, 11], "900 K": [0.0097, 0.097, 0.97, 9.0]}, "third": {"300 K": [0.0055, 0.055, 0.54, 4.5], "600 K": [0.0039, 0.039, 0.38, 3.3], "900 K": [0.0028, 0.028, 0.28, 2.5]}}, "fermi_level_above_the_conduction_band_bottom_eV": {"300 K": [-0.13, -0.07, -0.01, 0.08], "600 K": [-0.33, -0.21, -0.09, 0.04], "900 K": [-0.56, -0.38, -0.2, -0.01]}, "conductivity_mass_in_electron_masses": {"300 K": [1.9, 1.9, 2.0, 2.3], "600 K": [2.4, 2.4, 2.5, 2.7], "900 K": [3.1, 3.1, 3.1, 3.4]}, "seebeck_mass_in_electron_masses": {"300 K": [3.7, 3.7, 3.8, 4.4], "600 K": [4.1, 4.1, 4.1, 4.2], "900 K": [3.9, 3.9, 3.9, 3.9]}, "highest_power_factor_over_relaxation_time_1e10_W_per_m_K2_s": {"300 K": 18, "600 K": 36, "900 K": 41}, "doping_at_that_power_factor_per_cm3": {"300 K": 1e+21, "600 K": 1e+21, "900 K": 1e+21}, "seebeck_coefficient_at_that_power_factor_microvolt_per_K": {"300 K": -119, "600 K": -185, "900 K": -222}, "gap_of_these_bands_eV": 4.12}, "structure": {"cell": {"a": 7.057, "b": 10.915, "c": 5.078, "beta": 131.96}, "sites": [["Ho", "4e", 0, 0.1283, 0.25], ["Nb", "4e", 0, 0.6088, 0.25], ["O", "8f", 0.162, 0.2888, 0.662], ["O", "8f", 0.2484, 0.4677, 0.2034]], "relaxed_in": "r²SCAN", "starting_structure": "a calculated one from the Materials Project"}, "ground_state": {"method": "r²SCAN", "program": "our DFT code", "energy_above_hull_meV_per_atom": 0, "magnetic_order_without_4f_moments": "none"}, "notes_on_the_results": {"notes": ["The bands have a gap of 4.12 eV, against a gap of 4.12 eV without spin–orbit coupling. The 4f electrons of Ho are held in the core. That leaves out their moments, which would scatter the carriers, and their levels, which may lie in the gap and trap them.", "Within 0.3 eV of their bottom, the conduction bands have minima at a point near k = (0.07, 0, 0.4) (2 valleys), at the zone-boundary point k = (0, 1, 0) (one valley, 0.04 eV higher), at the zone-boundary point k = (0, 0, 0.5) (one valley, in one spin–orbit branch, 0.07 eV higher) and at the zone-boundary point k = (0, 1, 0) (one valley, 0.29 eV higher). Here k is in the reciprocal axes of the conventional cell. Valleys with a barrier of under 15 meV between them count as one. Where the coupling parts the spins, a valley that is named for a point may lie beside it.", "The highest power factor is sought among the dopings of 10¹⁷ to 10²¹ per cm³ that give the coefficient the carriers' own sign, and leave the Fermi level within 0.5 eV of the gap. At 300, 600 and 900 K it is still rising at one of those limits."]}, "run_times": {"this_property": ["VASP, r²SCAN single point, 2 runs (12 atoms): 78 s (32 k-points, light settings) and 7.2 min (144 k-points) on 4 vCPUs (AMD EPYC).", "VASP, r²SCAN single point with band energies (12 atoms, 75 k-points, bands at 204 k-points): 4.4 min on 16 vCPUs (AMD EPYC).", "VASP, r²SCAN+SOC single point with band energies, 3 runs (12 atoms, 75 k-points): from 14 min (bands at 40 k-points) to 57 min (bands at 251 k-points) on 16 vCPUs (AMD EPYC), summing to 87 min.", "BoltzTraP2, band interpolation and Boltzmann transport (12 atoms, 22 bands, 339 irreducible k-points): 16 s on 4 vCPUs (Intel Xeon).", "BoltzTraP2, band interpolation and search for valleys (12 atoms, 22 bands, 339 irreducible k-points): 6 s on 4 vCPUs (Intel Xeon).", "Together these used 25 vCPU-hours."]}}